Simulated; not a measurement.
{"formula": "Ta2O5", "space_group": "C2/c", "property": "point defect", "of": {"defect": "Nb on Ta's site"}, "method": {"name": "HSE06 supercell at one k-point, with the atoms relaxed from where r²SCAN left them after a search in PBEsol, and corrected for its size, with r²SCAN's changes of energy in a larger supercell of 168 atoms", "program": "VASP 6.6.1, with our DFT code for the band gap and the permittivities, and pydefect 0.10.1 for the correction", "known_error": "This sort of defect wasn't checked systematically, but donors' levels deeper than 0.1 eV were 0.3 eV from measured ones on average, and anion vacancies' 0.5 eV; those tests had no larger supercell and no relaxation in the hybrid."}, "notes": ["Charges from +2 to −2 were calculated, in a supercell of 70 atoms whose images lie 9.7 Å apart. There, at one mean-value k-point, away from Γ, VASP relaxed 44 defect structures with PBEsol, and then, with r²SCAN, the best at each charge that the defect held. A relaxation stops, often at its first step in the second functional, once it is predicted to gain under 4 meV more in the first or 8 meV in the second, and that gain is counted. One that runs out of steps may have up to 50 meV left. The size correction (after Kumagai and Oba) uses a static permittivity of 20 to 47 by axis.", "In such a compound of Ta, HSE06's gap may be too wide as well as too narrow, and the levels' depths err with it.", "The remaining notes are on the crystal's structure and ground state.", "In a wide-gap oxide of Ti, V, Nb, Ta, Mo or W, the gap in r²SCAN is typically 0 to 15% below the measured edge of absorption, by our tests."], "caution": "Some of these results are doubtful; see the notes after them.", "structure": {"cell": {"a": 12.82, "b": 4.867, "c": 5.534, "beta": 103.83}, "sites": [["Ta", "8f", 0.1403, 0.2463, 0.2653], ["O", "4e", 0, 0.1032, 0.25], ["O", "8f", 0.1103, 0.4452, 0.975], ["O", "8f", 0.2049, 0.0707, 0.6276]], "relaxed_in": "r²SCAN", "starting_structure": "a calculated one from the Open Quantum Materials Database"}, "values": {"host_band_gap_eV": 4.7, "stable_charges": null, "transition_levels": [{"charges": "+2/0", "above_valence_band_eV": null, "below_conduction_band_eV": null}, {"charges": "0/-1", "above_valence_band_eV": 4.15, "below_conduction_band_eV": 0.56}, {"charges": "-1/-2", "above_valence_band_eV": 4.62, "below_conduction_band_eV": 0.09}]}, "ground_state": {"method": "r²SCAN", "program": "our DFT code", "energy_above_hull_meV_per_atom": 0, "magnetic_order": "none"}, "notes_on_the_results": {"notes": ["VASP then relaxed the perfect cell and five of the defect's structures in HSE06, on the same lattice. The perfect cell's atoms moved by up to 0.04 Å, which gained 0.08 eV, and the defect's structures were given the same moves beforehand. The valence-band top is the perfect cell's highest level, moved by r²SCAN's step from its k-point to the true top. The gap of 4.70 eV is HSE06's by our DFT code on r²SCAN's structure, plus the 0.01 eV by which relaxing widened it at the cell's k-point. These values leave out spin–orbit coupling, which narrows the ground state's gap by 0.04 eV.", "The study in r²SCAN has these doubts. At a charge of +2, but for the move of the valence-band top to HSE06's, holes are bound hardly more deeply than in the perfect crystal, if at all, and may lie on the host. So that charge isn't counted. The charge +1 misses being stable by 0.15 eV. But its hole is taken to move with the valence-band top from r²SCAN to HSE06, which adds 0.72 eV, while those at +2 aren't, in much the same structure. So it may be stable, and its energy and levels aren't settled. Whether a charge more positive than 0 is stable isn't known, since that turns on an energy that this method can't give. The hybrid started only from its structures, so a level beside a charge of +2 isn't settled here either.", "With r²SCAN, VASP also relaxed the states that are stable or nearly so in a larger supercell, of 168 atoms whose images lie 12.8 Å apart, and corrected them likewise. That changed their energies by +0.17 eV at +2, +0.01 eV at +1, 0.00 eV at 0, +0.05 eV at −1 and +0.10 eV at −2. HSE06 wasn't run in that cell, and its energies at those charges are given the same changes.", "As the Fermi level rises through the gap, the defect's charge seems to go from +2 to 0, then −1, then −2. (+2/0) isn't settled, and came out 0.78 eV above the valence-band top and 3.93 eV below the conduction-band bottom. It takes more than one electron at once (negative U), and there the charge +1 lies 0.29 eV higher. (0/−1) lies 4.15 eV above the valence-band top and 0.56 eV below the conduction-band bottom. (−1/−2) lies 4.62 eV above the valence-band top and 0.09 eV below the conduction-band bottom.", "Counting from the valence-band top, the study from r²SCAN's energies, in HSE06's gap of 4.69 eV on r²SCAN's structure, has (+2/0) at 0.67 eV; (0/−1) at 4.19 eV. Not all of that study's levels are settled.", "At a charge of 0, it has 6 O at 1.82 to 2.19 Å, where Ta had 6 O at 1.83 to 2.15 Å. At a charge of −1, with one unpaired electron and 76% of the atoms' spin on one Nb, it has 6 O at 1.84 to 2.19 Å, where Ta had 6 O at 1.83 to 2.15 Å. At a charge of −2, with two unpaired electrons and 64% of the atoms' spin on one Nb, it has 6 O at 1.95 to 2.20 Å, where Ta had 6 O at 1.83 to 2.15 Å. At a charge of +2, it has 6 O at 1.82 to 2.22 Å, where Ta had 6 O at 1.83 to 2.15 Å, and one O atom has moved 0.7 Å off its site.", "The defect's own relaxation in HSE06 gained 0.02 eV at +2, 0.02 eV at +1, 0.00 eV at 0, 0.05 eV at −1 and 0.14 eV at −2.", "The following capture's numbers are only for information, and aren't settled, since one of its two states isn't counted as stable. At a charge of +2 the defect can capture an electron from the conduction-band bottom, which frees 3.64 eV. The atoms then move, by 4.9 amu^½ Å in mass-weighted distance, and give 3.40 eV to phonons, so the emission peaks at 0.24 eV. Of that relaxation, 0.23 eV is the correction for the cell's size, mostly for the ions' polarisation beyond it. The motion and its forces are only those within the cell. By the forces that set off that motion, the phonons' mean energy is 23 meV, and so the Huang–Rhys factor is 146. That makes the band 0.66 eV wide at half its height in the cold, and 1.02 eV at 300 K. The two states' parabolas cross 0.00 eV up, which is the classical barrier to capture without light. Any error in HSE06's gap passes into these energies. This capture is at the level (+2/+1), 1.06 eV above the valence-band top and 3.64 eV below the conduction-band bottom. That isn't among the levels above, since the state at a charge of +1 misses being stable by 0.29 eV where it comes nearest. In that state, with one unpaired electron and 68% of the atoms' spin on one O, it has 6 O at 1.82 to 2.25 Å, where Ta had 6 O at 1.83 to 2.15 Å.", "Where Nb has a partly filled d or f shell, its levels are less sure, since its starting structures and spins are r²SCAN's, and a hybrid too can misplace such a shell. That near the conduction-band bottom, and at so high a charge, (−1/−2) may not lie in the gap at all, given the error of the correction for the cell's size.", "Each charge's spin was chosen in PBEsol, at a k-point that splits degenerate levels, so a higher one may be the true one. An electron that might trap itself beside it wasn't sought. This Nb has no valence electron left to give once the defect's charge is 0, so at +2 the further holes are on the host's atoms, some of which may have formed a new bond. Only the nearest neighbours are listed, so longer bonds may be left out."]}, "run_times": {"this_property": ["Our DFT code, r²SCAN single point (14 atoms, 60 k-points): 4 s on 4 vCPUs (AMD EPYC).", "Our DFT code, HSE06 single point with band energies (14 atoms, 36 k-points, bands at 7 k-points): 61 s on 16 vCPUs (AMD EPYC).", "Our DFT code, r²SCAN single point with band energies (14 atoms, 120 k-points, bands at 4 k-points): 8 s on 4 vCPUs (AMD EPYC).", "Our DFT code, r²SCAN DFPT Γ-point phonons, permittivity and Born charges with their ground state (14 atoms, 60 k-points, 60-point k-mesh for the density and further k-points of its own for the field's response): 23 s on 16 vCPUs (AMD EPYC).", "pydefect, finite-size charge corrections, 63 runs: 1 to 4 s each on 4 vCPUs, summing to 2.5 min.", "Its runs, timed or not, include those on the perfect crystal, and the semilocal search for the defect's structures."]}}